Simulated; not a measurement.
{"property": "formation energy and charge levels of a defect in a 2D semiconductor or insulator", "host": "monolayer SnSe₂ (1T)", "formula": "SnSe2", "defect": "Cl on a site of Se", "symbol": "Cl_Se", "series": ["Atoms on a site of Se, in monolayer SnSe₂, with what is put in changing", "Monolayers with Cl on the site of an anion, with the host changing"], "method": "Plane-wave PAW DFT in our DFT code, on a free-standing monolayer that repeats only in its plane, with no symmetry and no vibrations. r²SCAN+rVV10 made 62 rough relaxations in a cell of 36 sites at one k-point, from different sites, remade bonds, random moves and net spins, and from the lowest neutral shapes among 120 relaxations in the learned potential PET-MAD and in another. r²SCAN+rVV10 relaxed the lowest few at each charge in the main cell of 108 sites at Γ, and HSE06, which has no dispersion here, relaxed the lowest few of those, and each charge's shape at the next. r²SCAN+rVV10 also tried HSE06's lowest. rev-vdW-DF2 relaxed only r²SCAN+rVV10's lowest, or failing that HSE06's. Each of these three functionals has its own lattice, which is held. Forces were brought under 0.025 eV/Å. The charges from −2 to +2 were tried. The screened hybrid is a single point on HSE06's structure. It is r²SCAN with a share of exact exchange that follows the sheet's calculated screening, from 10% at short range to 100% at long range. Spin–orbit coupling is only in the values that name it, which are single points with any moment along the normal. Each listed charge's lowest state in the main cell was tested by our DFT code's search for lower electronic states. A charged cell is corrected to a lone defect by our own form of the dielectric-slab correction (after Komsa and others, Phys. Rev. X 4, 031044), with r²SCAN+rVV10's static polarisabilities and the far atoms' potentials.", "lab_check_and_known_error": "This kind missed its lab check for levels, sites and ionisation energies, and passed it for the type of doping. The levels were measured by tunnelling in Mo and W dichalcogenides on substrates, while these sheets are free, and are themselves uncertain by 0.1 to 0.35 eV. With spin–orbit shifts added, HSE06's one-electron levels missed 21 measured depths by 0.30 eV on average (14% of the gap, against a mark of 10%), mostly by being shallower, and ordered 87% of clearly different pairs rightly. Its charge transition levels missed 12 by 0.29 eV (15%), the screened hybrid's by 0.27 (14%), and both ordered only 55% rightly. HSE06 had the measured type of doping in 24 of 26 cases, and the site, shape or spin in 10 of 14, some of them measured on thicker crystals, and two hosts' ionisation energies missed by 3% on average. Before doubtful measurements were set aside those were 25 of 29, 10 of 15 and, for three hosts, 6%. No formation energy was checked against a measurement. In r²SCAN+rVV10, and mostly in Mo and W dichalcogenides, a cell about twice as large moved formation energies and levels by 0.02 eV on average (under 1% of the mean energy or gap), though a shallow carrier's can move by 0.2. In that functional VASP repeated 49 formation energies to 0.02 eV on average (0.7% of their mean size), and 99 levels to under 0.01 eV (0.3% of the gap). In 59 cases from across this kind, a search with three times the starts found an HSE06 state that was over 0.1 eV lower (4% of a typical gap) at 10 of 195 charges, by up to 0.85 eV, though at none in a Mo or W dichalcogenide.", "definitions": "A defect counts as named while its guests stay near their sites and no other atom leaves its own by most of a bond. Other defects of the same atoms, such as swaps, weren't searched in full. Charge transition levels are thermodynamic, between the lowest shapes and spins found at each charge, and include the weakly screened energy of charging a sheet in vacuum. Of the band gaps, only the screened hybrid's and G₀W₀'s have that energy too, so a level just beyond another method's edge (a negative depth) can be inside a free sheet's gap. The screened hybrid's depths can be a few tenths of an eV too large, as its gap is mostly wider than G₀W₀'s and lacks spin–orbit coupling. A substrate or a dielectric would narrow the gap, and make donors and acceptors shallower. A carrier spreads over the cell if its mean weight on the outer half of the atoms is over 60% of that on all. A charge that is only such a carrier isn't counted, and a method that doesn't hold a charge has no value for its levels. A defect that is positive at mid-gap acts as a donor, and one that is negative as an acceptor, while a neutral one may still be a deep trap. There two charges are given where a level lies within 0.1 eV, and a neutral defect's spread carrier counts as given up. The screening length is 2π times the in-plane polarisability. One-electron levels are Kohn–Sham eigenvalues above that method's valence band, aligned by the far atoms with no charge correction. They're among the ten bands on either side of the last filled one, less those that spread over the cell. Without spin or spin–orbit coupling each holds two electrons. HSE06's solid reservoirs have r²SCAN+rVV10's cells, which are scaled to its own minimum unless they hold layers, chains or molecules. In a limit that is rich in one of the host's elements, the monolayer sets the other's, and no further compound is considered. A method in which the monolayer is unstable against its elements has no such limits. Heights count from the bent sheet, and nearest atoms are in Å from the defect's middle, with z along the normal. Moments are Hirshfeld's. A small v is a vacancy.", "notes": ["At the charge +2, r²SCAN+rVV10 didn't hold a further hole at the defect.", "At the charge -1, r²SCAN+rVV10 didn't hold a further electron at the defect.", "At the charge -2, r²SCAN+rVV10 didn't hold a further electron at the defect."], "host_values": {"lattice_constants_Å": {"HSE06": [3.823], "r²SCAN+rVV10": [3.815], "rev-vdW-DF2": [3.848]}, "bonds_in_HSE06_Å": {"Sn–Se": [2.7]}, "band_gap_eV": {"HSE06": 1.52, "screened hybrid": 2.36, "r²SCAN+rVV10": 1.1, "rev-vdW-DF2": 0.71, "r²SCAN+rVV10 with spin–orbit coupling": 1.08, "G₀W₀ from r²SCAN, on HSE06's structure": 2.19}, "valence_band_from_the_vacuum_eV": {"HSE06": -6.58, "screened hybrid": -7.05, "r²SCAN+rVV10": -6.34, "rev-vdW-DF2": -6.17, "r²SCAN+rVV10 with spin–orbit coupling": -6.29}, "static_screening_length_in_r²SCAN+rVV10_Å": 57.8, "carriers_trapped_by_the_perfect_sheet": {"about": "In the same cells and methods, the sheet with no defect was searched for a pair of holes or of electrons that traps itself, from joined atoms and broken bonds, and in HSE06 for a single carrier, from a few distortions. A positive depth means that they are lower trapped than in the band, and a negative one that the state is metastable. No barrier to trapping was calculated, and none of this was checked against a measurement.", "states": [{"carriers": "two holes", "structure_in_HSE06": "Of the host's atoms, these have drawn together: Se–Se from 3.82 to 2.39 Å. Of the host's atoms, these have drawn apart: Se–Sn from 2.70 to 3.85 Å (×2). The sheet bends by 0.2 Å across the cell.", "transition": "(+2/0)", "above_the_valence_band_eV": {"HSE06": -0.08, "screened hybrid": 0.24, "r²SCAN+rVV10": -0.44}}]}, "formation_energy_eV_per_formula_unit": {"HSE06": -1.22, "r²SCAN+rVV10": -1.11, "rev-vdW-DF2": -0.81}}, "formation_energy_when_neutral_eV": {"caution": "Some of these results are doubtful; see the notes after them.", "from Cl₂ gas and solid Se (P3_121)": {"HSE06": -0.5, "r²SCAN+rVV10": -0.88, "rev-vdW-DF2": -1.11}, "on the two limits": "They are lower bounds, since a guest's own compounds with the host's elements may form first, which can raise them by several eV.", "Sn-rich, with Cl from Cl₂ gas": {"HSE06": -1.11, "r²SCAN+rVV10": -1.44, "rev-vdW-DF2": -1.52}, "Se-rich, with Cl from Cl₂ gas": {"HSE06": -0.5, "r²SCAN+rVV10": -0.88, "rev-vdW-DF2": -1.11}, "notes_on_the_results": {"caution": ["A carrier spreads over the cell, so this value depends on the cell's size. In r²SCAN+rVV10 it moves by +0.20 eV from Γ to the zone's boundary."]}}, "charge_with_the_Fermi_level_at_mid_gap": {"HSE06": "+1", "screened hybrid": "+1", "r²SCAN+rVV10": "+1", "rev-vdW-DF2": "+1"}, "charges_stable_within_the_gap": {"HSE06": [1, 0], "screened hybrid": [1, 0]}, "charge_transition_levels": [{"transition": "(+1/0)", "caution": "Some of these results are doubtful; see the notes after them.", "from_the_vacuum_eV": {"HSE06": -5.42, "screened hybrid": -5.44, "r²SCAN+rVV10": -5.57, "rev-vdW-DF2": -5.79, "r²SCAN+rVV10 with spin–orbit coupling": -5.55}, "above_the_valence_band_eV": {"HSE06": 1.15, "screened hybrid": 1.61, "r²SCAN+rVV10": 0.77, "rev-vdW-DF2": 0.39, "r²SCAN+rVV10 with spin–orbit coupling": 0.74}, "below_the_conduction_band_eV": {"HSE06": 0.37, "screened hybrid": 0.75, "r²SCAN+rVV10": 0.34, "rev-vdW-DF2": 0.33, "r²SCAN+rVV10 with spin–orbit coupling": 0.34}, "notes_on_the_results": {"caution": ["A carrier spreads over the cell, so this is a shallow, band-like level whose depth is mostly set by the cell's size, above all in the screened hybrid. In r²SCAN+rVV10 it moves by +0.17 eV from Γ to the zone's boundary."]}}], "agreement_of_the_methods": "HSE06, r²SCAN+rVV10 and rev-vdW-DF2 agree on the sign of the formation energy from the elements, and span 0.61 eV, or 55% of the largest. HSE06, screened hybrid, r²SCAN+rVV10 and rev-vdW-DF2 agree on its charge at mid-gap. From the vacuum, the 4 functionals' (+1/0) levels span 0.37 eV, or 24% of HSE06's gap.", "states": [{"charge": 1, "method": "HSE06", "net_spin_μB": 0, "structure": "One Cl lies 0.07 Å inwards from a site of Se, with 3 Sn at 2.82 Å.", "Bader_charges_e": ["Cl -0.67"], "one_electron_levels_in_the_gap_eV": {"HSE06": [], "r²SCAN+rVV10 with spin–orbit coupling": []}, "charge_correction_eV": 0.55, "nearest_atoms": ["Cl 0.00 0.00 1.42", "Sn 0.00 -2.33 -0.15", "Sn 2.02 1.17 -0.16", "Sn -2.02 1.17 -0.17", "Se 1.89 -1.09 -1.59", "Se -1.88 -1.09 -1.59", "Se 0.01 2.18 -1.59", "Se -1.87 -3.27 1.50", "Se 1.90 3.26 1.49", "Se 1.87 -3.28 1.50", "Se -1.90 3.26 1.48", "Se 3.78 0.02 1.50", "Se -3.77 0.02 1.48"]}, {"charge": 0, "method": "HSE06", "net_spin_μB": 1, "structure": "One Cl lies 0.07 Å inwards from a site of Se, with 3 Sn at 2.82 Å.", "Bader_charges_e": ["Cl -0.67"], "electrons_spread_over_the_cell": 1, "one_electron_levels_in_the_gap_eV": {"HSE06": [], "r²SCAN+rVV10 with spin–orbit coupling": []}, "nearest_atoms": ["Cl 0.00 0.00 1.43", "Sn 0.00 -2.33 -0.13", "Sn 2.02 1.17 -0.15", "Sn -2.02 1.17 -0.16", "Se 1.87 -1.09 -1.58", "Se -1.87 -1.09 -1.58", "Se 0.00 2.16 -1.59", "Se 1.86 -3.29 1.52", "Se -1.86 -3.29 1.52", "Se 3.78 0.04 1.50", "Se -3.78 0.04 1.50", "Se -1.92 3.25 1.49", "Se 1.92 3.25 1.49"]}], "run_times": ["r²SCAN+rVV10 single point in our DFT code (36 atoms): 18 s on 4 vCPUs (AMD EPYC).", "r²SCAN+rVV10 rough relaxations of the search, up to eight in turn, in our DFT code, 17 runs (36 atoms): 33 to 2,601 s each on 4 vCPUs (AMD EPYC, Intel Xeon).", "relaxations with a learned potential, and not DFT (36 atoms): 10 s on one shared H100.", "relaxations with the learned potential PET-MAD, and not DFT (36 atoms): 103 s on 16 vCPUs (AMD EPYC).", "r²SCAN+rVV10 single point in our DFT code, 4 runs (108 atoms): 45 to 160 s each on 16 vCPUs (AMD EPYC).", "r²SCAN+rVV10 relaxation in our DFT code, 10 runs (108 atoms): 106 to 587 s each on 16 vCPUs (AMD EPYC, AMD EPYC 9755).", "HSE06 single point in our DFT code (108 atoms): 14 s on one H200.", "HSE06 relaxation in our DFT code, 3 runs (108 atoms): 13 to 23 s each on one H200.", "HSE06 search for a lower electronic state in our DFT code, 2 runs (108 atoms): 40 to 45 s each on one H200.", "r²SCAN+rVV10 search for a lower electronic state in our DFT code, 2 runs (108 atoms): 231 to 311 s each on 16 vCPUs (AMD EPYC).", "screened hybrid single point in our DFT code (108 atoms): 36 s on one H200.", "screened hybrid single point with a search for a lower electronic state in our DFT code, 2 runs (108 atoms): 49 to 116 s each on one H200.", "rev-vdW-DF2 single point in our DFT code (108 atoms): 47 s on 16 vCPUs (AMD EPYC).", "rev-vdW-DF2 relaxation with a search for a lower electronic state in our DFT code, 2 runs (108 atoms): 96 to 239 s each on 16 vCPUs (AMD EPYC).", "r²SCAN+rVV10 spin–orbit single point in our DFT code (108 atoms): 14 s on one H200.", "r²SCAN+rVV10 spin–orbit single point with a search for a lower electronic state in our DFT code, 2 runs (108 atoms): 13 to 33 s each on one H200."]}